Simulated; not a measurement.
{"formula": "Ni2IrSb", "space_group": "P4/mmm", "property": "electric field gradients and quadrupole couplings", "method": {"name": "r²SCAN", "program": "our DFT code", "known_error": "These runs use's own PAW data, which differ from the ground state's."}, "notes": ["The gradients are for atoms at rest. Vzz is the tensor's principal value of largest size. A coupling is the size of eQVzz/h, for the isotope's tabulated quadrupole moment Q (Stone, IAEA, INDC(NDS)-0833, 2021).", "Spin–orbit coupling is left out, which can move the gradients at and beside Ir and Sb. In our tests it moved some heavy elements' by next to nothing, and Bi's in Bi₂Se₃ by over half."], "caution": "Some of these results are doubtful; see the notes after them.", "structure": {"cell": {"a": 3.825, "c": 3.728}, "sites": [["Ni", "2e", 0, 0.5, 0.5], ["Ir", "1a", 0, 0, 0], ["Sb", "1c", 0.5, 0.5, 0]], "relaxed_in": "r²SCAN", "starting_structure": "a calculated one from the Alexandria database"}, "values": {"sites": {"Ni": {"Vzz_1e21_V_per_m2": -3.96, "asymmetry": 0.68, "isotope": "61Ni", "quadrupole_coupling_size_MHz": 15.5, "highest_NQR_line_MHz": 8.34}, "Ir": {"Vzz_1e21_V_per_m2": -23.0, "asymmetry": 0.0, "Vzz_axis": "along c", "isotope": "191Ir", "quadrupole_coupling_size_MHz": 454, "highest_NQR_line_MHz": 227}, "Sb": {"Vzz_1e21_V_per_m2": 4.2, "asymmetry": 0.0, "isotope": "121Sb", "quadrupole_coupling_size_MHz": 55.1, "highest_NQR_line_MHz": 16.5}}}, "ground_state": {"method": "r²SCAN", "program": "our DFT code", "energy_above_hull_meV_per_atom": 112, "magnetic_order": "none"}, "notes_on_the_results": {"notes": ["By Löwdin's projections in our DFT code, Ir's d orbitals hold 8.23 electrons, and dxy + dx²−y² − (dxz + dyz)/2 − dz² is −0.09, with z along the axis of Vzz. These counts move charge from anions to cations, so they compare only between sites with like neighbours, and to about 0.03 electron. A positive imbalance makes Vzz more positive, but uneven p orbitals, which aren't counted, often outweigh it.", "The gradient at Ir is less sure than the known error says.", "The gradient at Ni is less sure than the known error says. In our repeats of gradients over 0.3 × 10²¹ V/m² that passed our other checks, our DFT code's and VASP's sizes differed by over a quarter at 17 of 48 sites of Ni, against 4% of the sites of most other elements.", "At Ni and Sb, a coarser mesh of k-points may change the gradient by up to a quarter, or by 0.04 × 10²¹ V/m² where it is small."]}, "run_times": {"this_property": ["Our DFT code, r²SCAN single point with electric field gradients (4 atoms, 18,000 k-points): 90 s on 4 vCPUs (Intel Xeon).", "Our DFT code, r²SCAN single point with electric field gradients on a coarser k-mesh as a check (4 atoms, 6,750 k-points): 36 s on 4 vCPUs (Intel Xeon).", "Our DFT code, r²SCAN single point (4 atoms, 3,744 k-points): 23 s on 4 vCPUs (AMD EPYC).", "Together these used 9.9 vCPU-minutes."]}}